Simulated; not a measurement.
{"property": "adsorption energy", "adsorbate": "B2H6", "adsorbate_name": "diborane", "adsorbate_formula": "H6B2", "surface": "bare monoclinic ZrO₂(-111)", "series": ["Adsorption of B2H6 on bare oxides, changing the oxide", "Adsorption of B2H6 on monoclinic ZrO₂(-111), changing how the surface is ended"], "definition": "The energy of the slab with one adsorbate, less those of the relaxed clean slab and the free adsorbate, so that a negative one means binding. It has no zero-point, thermal or spin–orbit term.", "method": "Plane-wave PAW DFT, with a dipole correction and Gaussian smearing of 0.01 eV, extrapolated to none. r²SCAN+rVV10 relaxed the slabs at a cutoff of 570 eV with the Γ point. rev-vdW-DF2, RPBE-D3, HSE06-D3 and ωB97M-V are self-consistent single points on those structures, at 510 eV (570 for ωB97M-V). D3 is the dftd3 library's, with zero damping for RPBE and Becke–Johnson damping for HSE06. The free adsorbate is in a box, at Γ. The DFT code's cutoffs are the middle of a smooth edge, and its single points have its search for lower electronic states. The slab's runs have no spin, and that with the adsorbate was tested for a magnetic state.", "slab": "The slab was cut from the bulk crystal, with 3 trilayers, of which the lowest is held. Its back is bare and relaxed. Its cell has 72 O and 36 Zr, and one adsorbate on one side, which is 0.75 per nm².", "search": "The learned potential PET-MAD with D3 proposed poses from 80 starts and 48 further moves, and a second search proposed other sites for a product. DFT took a few steps in 13 trials, and went on to relax 5. The search was for the whole molecule, and didn't look for its reactions, whose products may lie much lower. Starts were put in contact, so a barrier may lie between the gas and a structure here.", "known_errors": "Against 25 measured energies of small molecules on bare MgO, TiO₂ and ZnO, r²SCAN+rVV10 passed our check. It missed them by 0.12 eV on average (20% of their mean), always binding too strongly, and changes between like cases by 0.08 eV (23%). The other methods' errors in the energies were 9% in rev-vdW-DF2, 17% in RPBE-D3, 24% in HSE06-D3 and 19% in ωB97M-V. None of those adsorbates had B, so this case counts as unchecked. In 76 adsorptions of molecules on silicon and, less often, its oxide and nitride, mostly weak ones, the mean differences from our values corrected to CCSD(T) were 8% (0.05 eV) for r²SCAN+rVV10, 10% for rev-vdW-DF2, 12% for ωB97M-V, 15% for RPBE-D3 and 17% for HSE06-D3. In 70 random cases, two searches that were at least as thorough as this one differed by over 0.05 eV in five (by up to 1.2 eV, or about 50%), and in a sixth only one of them found a minimum with the molecule whole. So a lower structure is missed in a few per cent or more. In 25 cases, 1.3 to 2 times the area moved the energy by 0.02 eV on average (1%), and 0.19 at most. In 27 cases on nine crystalline faces, a slab half as thick again moved it by 0.01 eV on average (1%) and 0.08 at most, but on rutile TiO₂(110) the thickness moved it by up to 0.3 eV (12%).", "adsorption_energy_eV": {"r²SCAN+rVV10": -0.58, "rev-vdW-DF2": -0.5, "RPBE-D3": -0.5, "HSE06-D3": -0.64, "ωB97M-V": -0.61}, "agreement": "The 5 functionals agree on the sign. They span 0.14 eV, or 24% of r²SCAN+rVV10's value.", "lower_product_from_another_start": {"about": "So in r²SCAN+rVV10 the whole adsorbate is at best metastable. The barrier to this wasn't calculated and may be high, and other products may lie lower.", "binding": "1 of its B is bonded to 1 O of the surface; 3 of its H are each bonded to 1 Zr of the surface; 1 of its B is bonded to 1 Zr of the surface. It has rearranged. Within the adsorbate 1 B–H bond opened.", "energy_from_the_same_zero_eV": {"r²SCAN+rVV10": -1.77, "rev-vdW-DF2": -1.55, "RPBE-D3": -1.38, "HSE06-D3": -1.88, "ωB97M-V": -1.82}}, "log10_of_the_desorption_rate_per_s": {"about": "Only an estimate, which takes the binding energy for the barrier. Its prefactor of 1e15 per second is assumed, and could be off by two or three powers of ten. Each 0.1 eV of error in the energy is about another, and r²SCAN+rVV10 mostly binds too strongly, so the true rate is probably higher, and may lie outside the range. A reaction may come first.", "150 °C": {"r²SCAN+rVV10": 8, "range_over_the_functionals": [7, 9]}, "300 °C": {"r²SCAN+rVV10": 10, "range_over_the_functionals": [9, 11]}}, "in_r²SCAN+rVV10": {"geometry": {"about": "A bond here is a distance within 0.4 Å of the sum of two covalent radii, or 0.3 Å with H, and a partial one within about 0.7 Å.", "binding": "Its H is near enough to the surface's Zr for a long or partial bond.", "bonds_to_the_surface": {"adsorbate H (which had bonds to 1 B) to surface Zr (which had bonds to 6 O)": {"ang": [2.38], "bond_index_ICOBI": [0.06]}}, "height_of_its_lowest_B_over_the_outermost_O_ang": 1.96, "its_most_changed_bonds_free_and_adsorbed_ang": {"B–H": [[1.313, 1.324], [1.188, 1.199], [1.188, 1.198], [1.313, 1.318]]}, "largest_move_in_the_slab_but_for_H_ang": {"O": 0.14}, "shortest_distance_to_its_periodic_images_ang": 9.0}, "parts_of_the_energy_eV": {"straining_the_slab": 0.04, "straining_the_adsorbate": 0.02, "joining_the_two_in_those_shapes": -0.64}, "rVV10's_term_within_the_whole_eV": -0.24, "bader_charges_e": {"net_on_the_adsorbate's_atoms": 0.01, "at_its_closest_bonds_before_and_after": {"adsorbate H (which had bonds to 1 B)": [-0.61, -0.64], "surface Zr (which had bonds to 6 O)": [2.65, 2.65]}}, "dipole_of_the_free_adsorbate_debye": 0.0, "shift_of_the_vacuum_level_on_adsorption_eV": -0.22, "other_relaxed_structures": [{"binding": "Its H is near enough to the surface's Zr for a long or partial bond.", "closest_bonds": ["adsorbate H (which had bonds to 1 B) to surface Zr (which had bonds to 6 O), 2.47 Å"], "energy_from_the_same_zero_eV": -0.52}], "structure": {"about": "In Å, from the slab's nearest atom, with z along the outward normal.", "cell_ang": [[11.97, 0.0, 0.0], [-4.981, 11.115, 0.0], [0.0, 0.0, 30.0]], "adsorbate": ["B 0.55 -2.57 1.97", "H 1.06 -3.30 1.16", "H -0.26 -1.72 1.37", "H 1.22 -1.97 2.73", "B -1.16 -2.45 1.98", "H -1.75 -1.77 2.75", "H -0.36 -3.25 2.64", "H -1.78 -3.13 1.21"], "nearest_atoms_of_the_slab": ["O 0.00 0.00 0.00", "Zr -2.15 -3.03 -1.13", "O -3.35 -4.60 -0.45", "O -0.13 -2.44 -1.26", "Zr 1.03 -4.26 -1.41", "O -0.88 -4.78 -0.90", "O 2.92 -4.68 -0.54", "O -2.74 -0.94 -0.53", "Zr 1.11 -0.78 -1.46", "O 2.97 -0.87 -0.44", "O 2.26 -2.68 -2.14", "Zr -1.51 0.93 -0.90", "Zr 4.14 -2.78 -0.89"]}}, "orbital_levels_from_the_vacuum_eV": {"about": "A thin slab's edges differ from a thick crystal's, and may be those of either face. An empty level within 1.2 eV of the vacuum is left out.", "r²SCAN+rVV10": {"clean_slab_over_the_whole_zone": {"highest_filled": -6.85, "lowest_empty": -2.74}, "free_adsorbate": {"highest_filled": -8.14, "lowest_empty": -1.6}, "with_the_adsorbate_on_the_mesh": {"highest_filled": -6.66, "lowest_empty": -2.51, "shares_of_those_on_the_adsorbate": [0.0, 0.07]}}, "HSE06": {"clean_slab_over_the_whole_zone": {"highest_filled": -7.54, "lowest_empty": -2.34}, "free_adsorbate": {"highest_filled": -8.85, "lowest_empty": -1.37}, "with_the_adsorbate_on_the_mesh": {"highest_filled": -7.35, "lowest_empty": -2.12, "shares_of_those_on_the_adsorbate": [0.0, 0.08]}}}, "runs_below": "They are those on the slab with its adsorbate, and any that ran out of memory. The references' had like inputs, and are left out with their warnings. The first steps were stopped after six on purpose, which the DFT code can call a failure.", "run_times": ["search for poses with the learned potential PET-MAD-S 1.6.0 and D3 (116 atoms): 1,243 s on 16 vCPUs (AMD EPYC).", "r²SCAN+rVV10 first steps from several poses in the DFT code, 4 runs (116 atoms): 303 to 616 s each on 8 vCPUs (AMD EPYC, Intel Xeon).", "r²SCAN+rVV10 relaxation, 5 runs (116 atoms): 106 to 321 s each on 8 vCPUs (AMD EPYC).", "relaxations with a learned potential, and not DFT (116 atoms): 36 s on one shared H100.", "r²SCAN+rVV10 single point, 3 runs (116 atoms): 282 to 396 s each on 8 vCPUs (AMD EPYC).", "rev-vdW-DF2 and RPBE single points, 2 runs (116 atoms): 61 to 62 s each on 8 vCPUs (AMD EPYC).", "HSE06 single point, 2 runs (116 atoms): 13 to 15 s each on one H200.", "ωB97M-V single point, 2 runs (116 atoms): 37 to 40 s each on one H200."]}